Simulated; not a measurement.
{"material": "amorphous Si₆₆Ge₂₈Ca₆ oxide", "family": "silicate glasses and oxynitrides", "design": {"base": "Si", "second": "Ge", "second_percent": 28, "third": "Ca", "third_percent": 6, "fourth": null, "fourth_percent": 0, "nitrogen": 0}, "nominal_atomic_percent": {"Ca": 2.04, "Ge": 9.52, "O": 65.99, "Si": 22.45}, "method": "One cell of this glass, which learned potentials quenched from the melt and DFT then relaxed. One cell's values scatter about the glass's. Springs kept the hot anions from pairing. So fast a quench leaves more disorder than a real glass has, and the composition may really crystallise or unmix. VASP then calculated the cells in r²SCAN+rVV10 at one k-point, without spin. A cell counts as relaxed if no force is over 0.15 eV/Å. A learned potential proposes how the ions follow a strain or a field, and directions in which it slides are pinned. That can leave one cell's modulus a fifth too high. The moduli are Voigt's averages, an upper bound. Neighbours are counted within 1.32 times the cation's usual distance to its three nearest anions, and their means are over the cations. The mean bond length averages each kind of bond's median. The formation energy is from the elements' crystals and molecules, whose runs had their own cutoff and k-meshes, with no correction. The electrons' responses are plain r²SCAN's. The spectrum is of independent electrons on a finer mesh, with the empty bands raised by HSE06's shift. Tauc's line is fitted where α is 30,000 to 200,000 per cm, and no gap is given where it ends well below the cells' lowest transitions. The index is at 633 nm, from ε∞ in a finite field, with that spectrum's dispersion.", "check_against_measurements": {"summary": "Against measurements on dense films and bulk glasses of oxides and oxynitrides, this method's mean error, and its root-mean-square error in a change, were: density 1% low and 5% (45 cases); Young's modulus 18% low and 21% (29 cases); index 1% high and 3% (34 cases); dielectric constant κ 3% low and 37% (76 cases); Tauc gap 13% low and 23% (31 cases, and 1 with no value). Over amorphous materials of all sorts, they were 1% high and 2% for 50 bond lengths, and 1% high and 13% for 53 coordination numbers. No formation energy or thermal conductivity was compared.", "properties": {"density": {"bar": "met", "least_change_taken_as_resolved": "12%"}, "Young's modulus": {"bar": "missed, with an error in a change of 21% (23% among films), against a bar of 11% and 64% for predicting no change", "least_change_taken_as_resolved": "26%"}, "refractive index": {"bar": "missed, with an error in a change of 4.1% among films, against a bar of 3.5% and 19% for predicting no change", "least_change_taken_as_resolved": "7%"}, "dielectric constant κ": {"bar": "missed, with an error in a change of 37% (45% among films), against a bar of 15% and 90% for predicting no change", "least_change_taken_as_resolved": "57%"}, "Tauc gap": {"bar": "missed, with an error in a change of 23%, against a bar of 9% and 39% for predicting no change", "least_change_taken_as_resolved": "26%"}, "mean bond length": {"bar": "missed, with an error in a change of 2.7% among films, against a bar of 2% and 22% for predicting no change", "least_change_taken_as_resolved": "4%"}, "mean coordination number": {"bar": "missed, with an error in a change of 13% (15% among films), against a bar of 10% and 69% for predicting no change", "least_change_taken_as_resolved": "17%"}}}, "atoms_in_the_cell": {"Ca": 2, "Ge": 9, "O": 66, "Si": 23}, "density_g_per_cm3": 2.677, "youngs_modulus_gpa": 65.236, "mean_coordination": 4.206, "mean_bond_length_angstrom": 1.728, "formation_energy_ev_per_atom": -2.665, "bulk_modulus_gpa": 38.531, "shear_modulus_gpa": 26.784, "failures": [], "structure_from_the_learned_potential": {"cubic_cell_side_angstrom": 11.495, "positions_angstrom": {"Ca": [[3.645, 3.554, 2.685], [5.832, 5.583, 5.274]], "Ge": [[11.192, 9.838, 1.409], [4.455, 3.356, 10.839], [1.402, 5.624, 0.824], [10.012, 3.133, 11.343], [0.392, 5.129, 3.687], [9.946, 2.901, 3.027], [5.178, 6.046, 8.364], [5.682, 8.733, 6.42], [2.833, 9.619, 7.897]], "O": [[7.247, 7.501, 2.452], [11.476, 6.782, 3.281], [5.536, 7.454, 0.503], [3.657, 6.681, 8.963], [3.085, 1.117, 2.396], [5.69, 3.1, 2.265], [5.519, 10.119, 10.405], [0.983, 3.185, 8.808], [5.269, 2.234, 7.014], [2.953, 3.654, 6.661], [2.036, 10.568, 6.72], [5.979, 7.145, 7.127], [7.164, 9.573, 6.138], [4.438, 1.642, 4.523], [7.171, 5.056, 3.333], [11.326, 10.991, 5.307], [2.583, 6.875, 0.868], [5.626, 9.451, 2.392], [1.234, 9.096, 1.76], [8.085, 1.444, 9.257], [3.019, 10.181, 9.504], [5.125, 8.268, 4.796], [8.665, 11.44, 7.202], [4.498, 9.564, 7.334], [6.481, 3.179, 4.846], [9.314, 5.98, 2.099], [10.392, 11.446, 9.188], [3.478, 9.245, 0.396], [0.802, 1.36, 6.983], [10.08, 8.492, 1.682], [11.084, 10.377, 11.28], [1.251, 4.785, 5.113], [10.514, 1.572, 3.97], [3.155, 1.755, 8.234], [10.594, 3.418, 1.484], [7.983, 10.342, 9.532], [6.658, 0.589, 5.524], [1.21, 0.669, 9.535], [11.378, 6.439, 0.651], [7.193, 5.514, 0.683], [10.517, 1.545, 11.036], [10.415, 4.268, 4.002], [8.836, 11.005, 4.599], [3.848, 4.979, 4.516], [7.226, 0.444, 11.491], [4.681, 4.9, 0.186], [4.024, 3.857, 9.227], [6.195, 6.036, 9.785], [2.715, 6.268, 6.607], [1.652, 4.597, 10.967], [8.242, 2.636, 2.901], [10.639, 4.358, 10.234], [3.979, 10.585, 4.037], [1.514, 4.681, 2.338], [5.204, 4.695, 7.287], [8.272, 3.024, 11.363], [1.046, 5.799, 8.742], [7.42, 9.338, 0.474], [3.24, 2.66, 0.417], [1.792, 8.227, 8.027], [5.889, 2.452, 10.511], [3.838, 0.261, 11.47], [3.379, 8.261, 2.885], [10.7, 10.904, 2.665], [1.213, 0.693, 0.51], [2.008, 0.737, 4.708]], "Si": [[5.714, 1.883, 5.526], [0.676, 4.491, 9.655], [2.633, 8.386, 1.444], [2.712, 1.106, 0.76], [10.554, 6.992, 1.933], [1.143, 0.171, 5.962], [7.379, 1.852, 10.668], [2.253, 6.687, 8.108], [6.869, 3.396, 3.237], [7.846, 11.04, 5.886], [4.533, 9.154, 3.549], [1.549, 1.729, 8.384], [3.965, 10.311, 10.787], [8.854, 0.052, 8.813], [4.056, 3.09, 7.732], [3.376, 0.576, 3.904], [10.324, 11.459, 4.122], [7.73, 6.001, 2.119], [2.755, 4.921, 5.691], [7.05, 10.454, 10.842], [11.445, 0.323, 10.524], [5.861, 5.984, 11.373], [6.452, 8.467, 1.416]]}}, "structure_relaxed_by_dft": {"cubic_cell_side_angstrom": 11.474, "positions_angstrom": {"Ca": [[3.665, 3.526, 2.707], [5.913, 5.511, 5.321]], "Ge": [[11.15, 9.814, 1.379], [4.41, 3.38, 10.844], [1.446, 5.647, 0.78], [10.023, 3.131, 11.323], [0.429, 5.152, 3.649], [9.967, 2.889, 3.018], [5.143, 6.016, 8.39], [5.656, 8.687, 6.441], [2.809, 9.599, 7.881]], "O": [[7.261, 7.487, 2.479], [11.456, 6.792, 3.227], [5.503, 7.471, 0.564], [3.626, 6.692, 8.971], [3.103, 1.041, 2.359], [5.697, 3.079, 2.235], [5.507, 10.114, 10.379], [0.992, 3.152, 8.799], [5.267, 2.213, 6.99], [2.948, 3.648, 6.646], [2.055, 10.567, 6.69], [5.959, 7.102, 7.151], [7.148, 9.512, 6.143], [4.405, 1.633, 4.497], [7.181, 5.023, 3.35], [11.301, 10.934, 5.282], [2.576, 6.952, 0.761], [5.621, 9.433, 2.47], [1.217, 9.107, 1.779], [8.053, 1.474, 9.261], [2.979, 10.063, 9.524], [5.077, 8.215, 4.83], [8.579, 11.448, 7.196], [4.484, 9.552, 7.343], [6.491, 3.12, 4.82], [9.302, 5.935, 2.063], [10.363, 11.457, 9.139], [3.502, 9.36, 0.499], [0.798, 1.358, 6.948], [10.042, 8.456, 1.602], [11.066, 10.343, 11.223], [1.308, 4.855, 5.074], [10.499, 1.547, 3.97], [3.167, 1.737, 8.201], [10.644, 3.397, 1.48], [7.976, 10.35, 9.554], [6.585, 0.517, 5.482], [1.22, 0.625, 9.484], [11.369, 6.403, 0.606], [7.128, 5.498, 0.718], [10.497, 1.531, 11.017], [10.454, 4.251, 3.997], [8.802, 10.962, 4.602], [3.933, 4.936, 4.526], [7.176, 0.482, 0.017], [4.603, 4.927, 0.222], [3.968, 3.848, 9.226], [6.149, 6.04, 9.815], [2.804, 6.269, 6.594], [1.695, 4.611, 10.903], [8.262, 2.633, 2.866], [10.642, 4.351, 10.206], [3.933, 10.533, 4.086], [1.582, 4.725, 2.31], [5.194, 4.645, 7.32], [8.28, 3.042, 11.366], [1.045, 5.77, 8.665], [7.386, 9.366, 0.524], [3.205, 2.681, 0.459], [1.758, 8.209, 7.951], [5.88, 2.534, 10.505], [3.825, 0.341, 11.337], [3.353, 8.218, 2.891], [10.619, 10.859, 2.642], [1.207, 0.677, 0.486], [1.972, 0.739, 4.661]], "Si": [[5.688, 1.846, 5.5], [0.694, 4.479, 9.611], [2.626, 8.416, 1.446], [2.705, 1.108, 0.738], [10.53, 6.963, 1.876], [1.13, 0.165, 5.928], [7.352, 1.893, 10.675], [2.252, 6.68, 8.069], [6.876, 3.367, 3.213], [7.799, 10.99, 5.877], [4.496, 9.107, 3.586], [1.56, 1.708, 8.348], [3.958, 10.321, 10.764], [8.813, 0.08, 8.801], [4.066, 3.094, 7.717], [3.354, 0.547, 3.887], [10.286, 11.413, 4.11], [7.718, 5.979, 2.133], [2.807, 4.923, 5.673], [7.024, 10.463, 10.851], [11.427, 0.314, 10.48], [5.801, 5.999, 11.401], [6.444, 8.47, 1.47]]}}, "run_times": ["melt and quench on the learned potential PET-MAD-S 1.6 (with VASP's single points, to correct its pressure), 6 runs (97 to 103 atoms): 7,987 to 11,046 s each on 4 vCPUs (AMD EPYC).", "r²SCAN+rVV10 relaxation in VASP, 6 runs (97 to 103 atoms): 788 to 1,250 s each on 16 vCPUs (AMD EPYC, Intel Xeon).", "r²SCAN response to a field in VASP, 4 runs (97 to 103 atoms): 1,914 to 2,520 s each on 16 vCPUs (AMD EPYC).", "r²SCAN+rVV10 force constants in VASP, 4 runs (97 to 103 atoms): 1,339 to 1,993 s each on 16 vCPUs (AMD EPYC).", "r²SCAN+rVV10 elastic constants in VASP, 6 runs (97 to 103 atoms): 1,820 to 2,894 s each on 16 vCPUs (AMD EPYC, Intel Xeon).", "HSE06 levels in VASP, 4 runs (97 to 103 atoms): 187 to 328 s each on 16 vCPUs (AMD EPYC, Intel Xeon).", "r²SCAN optical spectrum in VASP, 4 runs (97 to 103 atoms): 857 to 1,186 s each on 16 vCPUs (AMD EPYC, Intel Xeon).", "r²SCAN response to a field in VASP (again, by damped steps, as the Born charges had missed their sum rule), 2 runs (97 atoms): 2,378 to 4,440 s each on 16 vCPUs (AMD EPYC)."]}